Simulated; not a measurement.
{"formula": "Y10Ga3As3", "space_group": "P-62m", "property": "electric field gradients and quadrupole couplings", "method": {"name": "r²SCAN", "program": "dft", "known_error": "In our tests on 74 crystals, none a known magnet or with a U, 83 quadrupole couplings lay typically 10% from the measured ones, but small ones can be far off, and in four salts with nearly degenerate d orbitals Fe's Mössbauer splittings were mostly 1.6 to 3 times too large."}, "notes": ["The gradients are for atoms at rest. Vzz is the tensor's principal value of largest size. A coupling is the size of eQVzz/h, for the isotope's tabulated quadrupole moment Q (Stone, IAEA, INDC(NDS)-0833, 2021). A site's number counts its element's sites in the structure's order.", "The gradients are those of the magnetic state, whose order, uneven filling of the orbitals or slight distortion can give a site a gradient or an asymmetry that the structure's symmetry forbids. Where it makes a site's atoms differ, the largest is given. An NQR line leaves out the hyperfine field of that order, which would split it."], "caution": "Some of these results are doubtful; see the notes after them.", "values": {"sites": {"Y1": {"Vzz_1e21_V_per_m2": -9.1, "asymmetry": 0.9}, "Y2": {"Vzz_1e21_V_per_m2": -2.23, "asymmetry": 0.5}, "Y3": {"Vzz_1e21_V_per_m2": 1.19, "asymmetry": 0.0}, "Ga": {"Vzz_1e21_V_per_m2": 5.83, "asymmetry": 0.03, "isotope": "69Ga", "quadrupole_coupling_size_MHz": 24.1, "highest_NQR_line_MHz": 12.1}, "As": {"Vzz_1e21_V_per_m2": 6.09, "asymmetry": 0.47, "Vzz_axis": "along c", "isotope": "75As", "quadrupole_coupling_size_MHz": 45.8, "highest_NQR_line_MHz": 23.7}}}, "structure": {"cell": {"a": 8.499, "c": 6.442}, "sites": [["Y", "3f", 0.2412, 0, 0], ["Y", "3g", 0.7566, 0, 0.5], ["Y", "4h", "1/3", "2/3", 0.2478], ["Ga", "3f", 0.6046, 0, 0], ["As", "3g", 0.391, 0, 0.5]], "relaxed_in": "r²SCAN", "starting_structure": "a guess, made by putting other elements into a known structure and scaling its cell"}, "ground_state": {"method": "r²SCAN", "program": "dft", "energy_above_hull_meV_per_atom": 32, "magnetic_order": "ferromagnetic", "kind_of_order_is_decided_in_this_method": false}, "notes_on_the_results": {"notes": ["By Löwdin's projections, As's p orbital along the axis of Vzz holds 1.28 electrons, and the two across it 1.34 each on average. These counts move charge from anions to cations, so they compare only between sites with like neighbours, and to about 0.03 electron. In our tests an imbalance of under 0.2 electron followed the gradient poorly.", "At Y1, Y2, Y3 and Ga, a coarser mesh of k-points may change the gradient by up to a quarter, or by 0.04 × 10²¹ V/m² where it is small.", "Where the asymmetry is near 1, Vzz's sign and axis say little.", "The remaining notes are on the crystal's structure and ground state.", "The magnetic order is undecided, since the lowest states are too close to rank with confidence. DFT often gives a metal weak moments that the real one lacks, so this one's may not be real."]}, "run_times": {"this_property": ["r²SCAN single point with electric field gradients, 2 runs (16 atoms, spin-polarised): 43 s (288 k-points) and 78 s (640 k-points) on 16 vCPUs (AMD EPYC).", "r²SCAN single point (16 atoms, 288 k-points, spin-polarised): 68 s on 16 vCPUs (AMD EPYC).", "Together these used 50 vCPU-minutes."]}}